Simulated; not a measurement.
{"fragment": "SiHI3", "formula": "SiHI3", "face": "TaSi₂(10-12)", "about": "Part of a network of reactions for the thermal atomic layer deposition of TaSi2 on itself. The slab was cut from the crystal at rev-vdW-DF2's lattice (a = 4.800, c = 6.586 Å), and is 7.6 Å thick, with its lowest 52% of atoms held and Si outermost. In rev-vdW-DF2 it had the lowest surface energy of 24 endings of 6 low-index faces that aren't polar, each in its smallest cell, at chemical potentials midway between those of the film's equilibria with its two neighbouring solids. In rev-vdW-DF2's tests of this slab with Cl, CO and an adatom, a finer k-mesh than the energies' moved an energy of adsorption by up to 0.009 eV (0.6%), a wider cell (where the site was the same) by 0.01 eV (0.7%), and more held layers by 0.06 eV (3.8%), where the percentages are of those energies' mean size.", "method": "Plane-wave PAW DFT. rev-vdW-DF2 made the structures and vibrations, from starts that learned potentials proposed, and r²SCAN+rVV10, optB88-vdW and RPBE are single points on those structures. optB88-vdW is close kin to rev-vdW-DF2, so their agreement shows little, and RPBE has no dispersion, so it binds large fragments too weakly. A star marks what is adsorbed. Each fragment is alone in its cell on a clean face, where a film that grows is crowded and rough. Energies are electronic, with no zero-point energy unless they say so. The slab is Ta27Si60, with its lowest 45 atoms held, in a cell of 1.53 nm² by 25 Å, with a dipole correction. Its k-mesh is 2×2 shifted for structures and 3×3 shifted for energies, which are extrapolated from a Gaussian smearing of 0.2 eV. Each energy had a search for lower electronic states. rev-vdW-DF2's also tested for a magnet, and the other methods have spin only where it found one. Free molecules and solids were relaxed in rev-vdW-DF2 too, in cells and meshes of their own, and each method has one cutoff for them and the slab. Atoms count as bonded within 1.22 times the sum of their covalent radii plus 0.1 Å, and hollows of different stacking aren't told apart. Wavenumbers are with the slab held still, so by the reduced mass the stretch of a bond to one of its atoms is too low, by up to about half where that atom is much the lighter.", "search": "The learned potential PET-MAD relaxed 112 starts, which were made by bringing the free molecule down onto the face, so a form that lies behind a barrier isn't among them. It then tried 64 changes to the lowest. Another learned potential relaxed 144 more starts. DFT relaxed 5 of the proposed structures.", "known_errors": ["Against 9 binding energies of H, O and small molecules on Ru, Rh and Ir, derived from measurements, the mean absolute error was 0.33 eV (29% of the mean size) in rev-vdW-DF2, 0.49 (43%) in r²SCAN+rVV10, 0.33 (29%) in optB88-vdW and 0.29 (25%) in RPBE. In rev-vdW-DF2, all of them were too strong. RPBE's error is mostly that of NH₃ and two alkanes, which it binds too weakly or not at all. In rev-vdW-DF2, 7 differences between them of over 0.2 eV (0.61 on average) were 25% off, and 100% had the right sign. So rev-vdW-DF2 missed our pass mark (0.2 eV and 25%, with differences under 50% off and 85% right in sign). Trends between faces are barely tested. No measured case had a halogen, a precursor or a large ligand, or was on Mo or a compound.", "A random 75 early fragments were searched again, about three times as hard and from another seed. In rev-vdW-DF2 that found a state over 0.1 eV lower (3% of a mean formation energy) in 6 of them, by at most 0.8 eV. The larger ones among them had had about 50 to 65 starts on PET-MAD, where later ones have 112."], "first_starts_that_became_something_else_on_PET-MAD": {"SiI3* + H*": 4, "SiI2* + H* + I*": 2, "SiHI2* + I*": 1}, "adsorption_energy_eV": {"reaction": "SiHI3(g) → SiHI3*", "rev-vdW-DF2": -0.68, "r²SCAN+rVV10": -0.64, "optB88-vdW": -0.77, "RPBE": 0.35, "range": "1.12 eV, 184% of their mean size (0.13 eV without RPBE)", "signs": "differ, but only by RPBE's"}, "formation_energy_eV": {"reaction": "3 HI(g) + SiH4(g) → SiHI3* + 3 H2(g)", "rev-vdW-DF2": -2.7, "r²SCAN+rVV10": -2.74, "optB88-vdW": -2.84, "RPBE": -1.46, "range": "1.38 eV, 57% of their mean size (0.14 eV without RPBE)", "signs": "agree"}, "desorption": {"about": "Whole, by detailed balance with an ideal gas, assuming that every collision sticks with no barrier, on 15 sites a nm². It may react sooner. The adsorbate's atoms vibrate harmonically on a rigid slab, with imaginary modes and those under 50 cm⁻¹ raised to that, which understates the entropy of what is loosely bound.", "°C": [200, 300, 400], "rev-vdW-DF2_zero_point_change_on_adsorbing_eV": -0.02, "free_energy_of_adsorption_at_10_Pa_eV": {"rev-vdW-DF2": [0.64, 0.9, 1.17], "r²SCAN+rVV10": [0.68, 0.94, 1.21], "optB88-vdW": [0.55, 0.81, 1.08]}, "log10_rate_constant_per_s": {"rev-vdW-DF2": [10.4, 11.5, 12.3], "r²SCAN+rVV10": [10.8, 11.9, 12.6], "optB88-vdW": [9.4, 10.7, 11.6], "range": [1.4, 1.2, 1.0]}, "unbound_at_this_structure_or_too_weakly_bound_for_a_rate_in": ["RPBE"]}, "in_rev-vdW-DF2": {"bonded": "no bond to the slab", "bonds_to_the_slab_Å": "none, and the nearest contact is 2.32 Å", "own_bonds_Å": {"I1–Si2": 2.46, "Si2–H3": 1.53, "Si2–I4": 2.45, "Si2–I5": 2.46}, "bader_charge_e": -0.06, "bader_charges_e": {"I1": -0.43, "Si2": 1.83, "H3": -0.61, "I4": -0.43, "I5": -0.42}, "work_function_eV": {"clean": 4.94, "with_it": 4.73}, "largest_move_of_a_slab_atom_Å": 0.07, "wavenumbers_cm-1": "5 12 16 29 34 39 68 73 114 258 371 385 576 627 1818", "poses_and_their_eV_above_it_on_the_structures_mesh": [["no bond to the slab", 0.0], ["I to 1 Ta", 0.0], ["I to 1 Ta", 0.02], ["no bond to the slab", 0.04]], "structure_Å": "I1 0.00 0.00 2.93; Si2 0.03 -2.44 2.57; H3 0.29 -2.67 1.09; I4 1.84 -3.53 3.82; I5 -2.19 -3.39 3.08"}, "run_times": ["a search for a fragment's poses with the learned potential PET-MAD (92 atoms): 1,065 s on 16 vCPUs (AMD EPYC).", "relaxations with a learned potential, and not DFT (92 atoms): 18 s on one shared H100.", "rev-vdW-DF2 relaxation of a slab, 6 runs (87 to 92 atoms): 36 to 511 s each on 16 vCPUs (AMD EPYC).", "rev-vdW-DF2 single point on a slab, with a search for lower electronic states, 4 runs (87 to 92 atoms): 24 to 525 s each on 16 vCPUs (AMD EPYC).", "r²SCAN+rVV10 single point on a slab, with a search for lower electronic states, 2 runs (87 to 92 atoms): 135 to 324 s each on 16 vCPUs (AMD EPYC).", "optB88-vdW single point on a slab, with a search for lower electronic states, 2 runs (87 to 92 atoms): 43 to 101 s each on 16 vCPUs (AMD EPYC).", "RPBE single point on a slab, with a search for lower electronic states, 2 runs (87 to 92 atoms): 48 to 54 s each on 16 vCPUs (AMD EPYC).", "rev-vdW-DF2 force constants of an adsorbate by finite differences in the DFT code (92 atoms): 681 s on 16 vCPUs (AMD EPYC)."]}